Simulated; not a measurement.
{"material": "amorphous Si₉₄La₆ oxide", "nominal_atomic_percent": {"La": 2.02, "O": 66.33, "Si": 31.65}, "how_its_cells_were_made": "The learned potential PET-MAD-S 1.6 cooled 6 melts of about 101 atoms (starting temperature 4400 to 4500 K) at 96 to 99 K/ps, with its pressure corrected to DFT's, to 45% of their starting temperature, and then to 300 K in a few ps. VASP, in r²SCAN+rVV10 without spin, then relaxed each glass's atoms and volume at 0 K. Springs kept the hot anions from pairing. So fast a quench leaves more disorder than a real glass has, and the composition may really crystallise or unmix.", "cell": "Number 6 of 6. One cell's values scatter about the glass's.", "atoms_in_the_cell": {"La": 2, "O": 67, "Si": 32}, "structure": {"method": "A learned potential's quench, last relaxed in r²SCAN+rVV10 by our DFT code.", "cubic_cell_side_angstrom": 11.404, "positions_angstrom": {"La": [[7.34, 5.09, 5.73], [1.32, 8.41, 11.3]], "O": [[0.01, 6.53, 8.65], [11.01, 6.92, 11.21], [6.66, 8.41, 1.87], [8.84, 2.83, 8.29], [6.24, 0.73, 5.04], [5.01, 0.16, 9.55], [4.5, 3.5, 1.89], [4.72, 6.13, 6.01], [4.08, 8.06, 7.5], [6.42, 3.06, 3.78], [8.25, 1.31, 3.26], [6.86, 5.67, 9.73], [9.47, 0.68, 1.03], [10.75, 4.56, 5.01], [8.47, 8.84, 3.79], [10.67, 0.33, 3.42], [2.44, 1.02, 9.3], [8.82, 5.18, 7.27], [2.08, 7.45, 1.81], [7.2, 0.87, 11.01], [1.68, 1.37, 4.02], [10.43, 2.69, 2.41], [2.33, 7.04, 9.82], [8.96, 7.23, 9.69], [9.28, 0.52, 7.17], [8.18, 2.43, 5.66], [3.5, 7.41, 4.04], [7.0, 9.98, 6.46], [6.24, 7.37, 4.29], [5.11, 5.23, 3.68], [5.86, 3.6, 6.47], [10.84, 5.24, 2.47], [1.5, 4.47, 9.52], [1.46, 9.09, 3.78], [11.1, 3.79, 7.47], [10.78, 8.78, 5.35], [1.05, 10.74, 10.87], [2.66, 2.98, 11.37], [6.82, 1.38, 7.62], [0.36, 3.96, 0.46], [8.47, 7.84, 6.18], [9.66, 6.65, 4.25], [1.49, 3.68, 2.9], [4.64, 5.65, 8.56], [0.42, 2.0, 10.21], [8.18, 9.94, 0.33], [4.44, 10.13, 5.8], [6.6, 8.07, 10.75], [6.99, 7.99, 8.22], [1.66, 3.53, 5.58], [5.74, 3.28, 9.02], [9.2, 9.58, 8.01], [4.83, 4.43, 11.0], [3.25, 10.48, 8.01], [4.26, 1.6, 7.51], [5.6, 10.38, 0.38], [6.12, 9.94, 3.89], [3.77, 2.98, 4.26], [9.33, 0.03, 9.86], [0.99, 6.56, 4.16], [0.06, 11.29, 8.51], [2.34, 5.97, 7.43], [4.85, 1.66, 0.24], [1.99, 8.94, 6.29], [10.99, 2.0, 5.48], [9.91, 4.79, 9.7], [0.62, 10.98, 5.53]], "Si": [[5.51, 4.77, 9.58], [8.31, 1.79, 7.2], [7.36, 7.21, 9.62], [2.0, 7.59, 3.36], [11.0, 5.77, 3.97], [7.92, 8.91, 7.27], [5.94, 10.56, 5.37], [9.69, 4.21, 8.21], [2.17, 2.91, 4.16], [8.57, 0.04, 11.26], [4.78, 6.6, 4.46], [0.27, 0.83, 4.6], [0.86, 9.43, 5.24], [6.9, 8.63, 3.43], [10.33, 6.38, 9.9], [5.65, 0.43, 11.0], [9.87, 11.03, 8.4], [0.11, 3.85, 2.02], [7.26, 1.82, 4.43], [1.24, 3.34, 10.66], [5.62, 2.5, 7.6], [9.7, 1.26, 2.51], [3.88, 6.46, 7.41], [3.44, 9.39, 6.87], [3.75, 0.49, 8.58], [0.97, 0.49, 9.79], [4.2, 3.14, 0.35], [0.09, 3.48, 5.95], [1.55, 5.99, 8.9], [6.74, 9.21, 0.47], [9.41, 8.1, 4.89], [4.94, 3.65, 3.39]]}}, "density": {"method": "The volume that VASP's r²SCAN+rVV10 gave after the learned potential's quench.", "known_error": "It was 4% from the measured density (root mean square) in 45 oxide glasses and dense films.", "g_per_cm3": 2.52}, "thermal_conductivity": {"method": "Calculated by the harmonic theory of Allen and Feldman, in r²SCAN+rVV10 without spin, by our plane-wave PAW DFT code. That relaxed the cell's atoms again at its volume, to 0.003 eV/Å, and found its force constants by perturbation theory, at 500 eV and Γ. They were interpolated to 4×4×4 wavevectors, with the long-ranged forces of the Born charges. A mode's diffusivity sums its couplings to the others by the heat flux, and we gave that sum's delta function a Gaussian's standard deviation of 1.5 meV, which is four spacings of the lower half of the modes. The modes have Bose–Einstein statistics, and the structure is frozen at every temperature. Anharmonicity, the long free paths of sound waves, any electrons' heat and a film's interfaces are left out.", "known_error": "It usually reads low, and it failed its check on films. For about 55 bulk oxide glasses at room temperature, it gave a median 0.8 of the measured value, and 0.65 to 1.1 for eight in ten. About a quarter of those were measured as diffusivities, which we multiplied by our own heat capacities. For 19 oxide and nitride films the median was 0.8 too, but that range was 0.5 to 1.6, and it predicted the changes between one laboratory's films no better than assuming none. In–Zn and In–Ga–Zn oxides read 0.45 to 0.75, and no oxide of Hf or Zr could be checked. Other temperatures are nearly unchecked, and the cold values can be much lower still, as Si₃N₄'s was at 100 K.", "cautions": ["Some of these results are doubtful; see the notes after them."], "at_300_k_w_per_m_k": 0.976, "along_x_y_and_z_at_300_k_w_per_m_k": [0.965, 1.02, 0.938], "by_temperature_w_per_m_k": {"100 K": 0.504, "150 K": 0.687, "200 K": 0.814, "250 K": 0.906, "300 K": 0.976, "400 K": 1.07, "500 K": 1.13, "600 K": 1.17}, "notes_on_the_results": {"cautions": ["In this cell, some interpolated modes away from Γ are imaginary, and are left out."]}}, "dielectric_response": {"method": "Perturbation theory in r²SCAN+rVV10 by our DFT code, on a shifted 2×2×2 mesh, with the ions' part from the harmonic modes at Γ. One soft mode can dominate that part in a cell.", "known_error": "These weren't themselves checked against measurements. In 356 oxide cells both constants were a median 2% above those of a method in VASP, whose static constant erred by about 25% against measured oxides. That one was 1.6 to 1.8 times too high for five of nine films with much La or Zr, and only 0.4 to 0.6 of the four highest measured constants, those of Nb₂O₅, SrTa₂O₆, LaLuO₃ and a bismuth borate.", "electronic_dielectric_constant": 2.28, "static_dielectric_constant": 4.65, "mean_born_charges_e": {"La": 3.63, "O": -1.66, "Si": 3.25}}, "run_times": ["r²SCAN+rVV10 relaxation, perturbation theory with a field and Allen–Feldman sums in our DFT code (101 atoms): 539 s on 16 vCPUs (AMD EPYC)."]}